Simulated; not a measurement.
{"formula": "CaCu(SeO3)2", "space_group": "C2/c", "property": "refractive index and optical absorption", "method": {"name": "r²SCAN by independent particles, moved to HSE06's gap, without excitons, local fields, phonons or spin–orbit coupling", "program": "dft", "known_error": "We have no test on magnets, and in our tests on 54 other crystals with direct gaps over 1.2 eV, it missed the refractive index measured below the gap by 3% on average."}, "notes": ["The onsets share the error of HSE06's gap. In our tests on nine magnetic oxides of copper, HSE06's gap was always wider than the measured one, by 1.4 eV on average.", "The remaining notes are on the crystal's structure and ground state.", "r²SCAN binds monovalent Cu in oxides too weakly against divalent Cu and the metal, by about 0.1 eV for each Cu atom in our test against measurement. So it makes Cu₂O unstable against CuO and Cu, though the real one is stable.", "r²SCAN can choose the wrong magnetic order, or give one to a crystal that really has none."], "caution": "Some of these results are doubtful; see the notes after them.", "structure": {"cell": {"a": 7.808, "b": 5.124, "c": 14.175, "beta": 89.73}, "sites": [["Ca", "4e", 0, 0.0669, 0.25], ["Cu", "4a", 0, 0, 0], ["Se", "8f", 0.148, 0.4989, 0.0974], ["O", "8f", 0.0483, 0.2039, 0.6114], ["O", "8f", 0.0272, 0.2926, 0.4135], ["O", "8f", 0.2041, 0.428, 0.2076]], "relaxed_in": "r²SCAN", "starting_structure": "a calculated one from the Open Quantum Materials Database"}, "values": {"refractive_index_at_long_wavelengths": 1.84, "electronic_permittivity": 3.39, "refractive_index_at_589_nm": 1.88, "refractive_index_at_589_nm_by_polarisation": {"at 37° from a": 1.74, "at 36° from c": 1.92, "along b": 1.96}, "birefringence_at_long_wavelengths": 0.193, "birefringence_at_589_nm": 0.217, "abbe_number": 34, "onset_of_direct_absorption_at_1_per_μm_eV": 3.97, "onset_above_band_gap_eV": 0.02, "onset_of_direct_absorption_at_10_per_μm_eV": 3.97, "direct_absorption_at_589_nm_per_μm": 0, "efficiency_of_an_ideal_solar_cell_0.5_μm_thick_by_direct_absorption_percent": 0.0}, "ground_state": {"method": "r²SCAN", "program": "dft", "energy_above_hull_meV_per_atom": 4, "magnetic_order": "antiferromagnetic"}, "notes_on_the_results": {"notes": ["Every transition is moved up by 2.13 eV, which makes the least direct gap 3.97 eV, as in HSE06. That is also its band gap, to within 0.02 eV.", "The transition across r²SCAN's least direct gap is weak: its Kane energy 2|p|²/m is 0.05 eV, as a mean over polarisations. Several states lie at each end, and the Kane energy is summed over those at one end. The first transition at that point whose mean Kane energy is 1 eV or more lies 2.86 eV higher. But absorption is strong just above that gap, so the transition across the least direct gap doesn't describe the edge.", "Some polarisation reaches 1 per μm at 3.97 eV, and at 5.79 eV all of them do, a spread of 1.82 eV. The first polarisation lies along b and the last at 15° from a, 89° apart. In between, the strongest absorption falls back to 0.00 per μm, at 4.12 eV.", "Up to 11 eV, the mean ε₂, smoothed, has peaks of 1.2 at 5.3 eV, 1.4 at 5.9 eV and 3.5 at 9.3 eV.", "The shift exceeds the gap that it corrects, so the strength of the absorption near the edge is uncertain. Where that absorption is strong, the index is uncertain too, even at long wavelengths. In a magnet one shift for all transitions is crude, and those within an ion's own shell, which colour many such crystals, are missing. Local fields, which are strong in a molecule or a molecular ion, would lower the index most along its bonds, and can halve the birefringence.", "The remaining notes are on the crystal's structure and ground state.", "Without a U, the gap in r²SCAN of a compound with moments on an open d shell can be several times too narrow."]}, "run_times": {"this_property": ["HSE06 single point with band energies (40 atoms, 18 k-points, bands at 7 k-points, spin-polarised): 2.2 min on 32 vCPUs (AMD EPYC).", "r²SCAN single point with independent-particle optics, 2 runs (40 atoms, 96 k-points, spin-polarised): 4.0 min (1 k-point for the optics, 77 empty bands) and 1.9 h (141 empty bands) on 16 vCPUs (AMD EPYC).", "Together these used 32 vCPU-hours."]}}